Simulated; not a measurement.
{"formula": "K3MnO4", "space_group": "I-42m", "property": "lattice thermal conductivity", "of": {"temperature_K": 300}, "method": {"name": "harmonic phonons by finite displacements in r²SCAN+U", "program": "Our DFT code for the forces and phonopy 4.13 for the interpolation, with our own scripts for the force constants and sums", "known_error": "In our tests of r²SCAN, 11 of 136 crystals with a measured structure had an imaginary mode, and in 7 crystals whose lowest mode was at 20i to 73i cm⁻¹, VASP's lay within 9 cm⁻¹ of it."}, "notes": ["Wavevectors q are in the reciprocal axes of the conventional cell.", "The remaining notes are on the crystal's structure and ground state.", "A real form can lie above another if it is made at high pressure or temperature. DFT can also misrank two forms, as r²SCAN puts rutile above anatase, and hcp Co above bcc.", "In our tests on oxides, the gap in r²SCAN with a U missed measured ones by 0.5 eV on average, and was about as often too wide as too narrow.", "r²SCAN+U can choose the wrong magnetic order, or give one to a crystal that really has none."], "caution": "The crystal's structure or ground state is in some doubt; see the notes after the results.", "values": {"conductivity_W_per_m_K": null}, "structure": {"cell": {"a": 6.497, "c": 6.925}, "sites": [["K", "2a", 0, 0, 0], ["K", "4d", 0, 0.5, 0.25], ["Mn", "2b", 0, 0, 0.5], ["O", "8i", 0.1516, 0.1516, 0.3599]], "relaxed_in": "r²SCAN+U (U = 1.7 eV on Mn)", "starting_structure": "a calculated one from the Materials Project"}, "ground_state": {"method": "r²SCAN+U", "program": "our DFT code", "energy_above_hull_meV_per_atom": 67, "magnetic_order": "antiferromagnetic"}, "notes_on_the_results": {"notes": ["No conductivity was calculated, since the Boltzmann equation needs every phonon to be real.", "There are imaginary modes at 3 of the 4 wavevectors that were calculated. The lowest calculated mode is 78i cm⁻¹ at q = (1/2, 1/2, 0). It has 53% of its kinetic energy on O and 43% on K. O moves furthest. So the crystal would distort at 0 K, unless zero-point motion prevents it. Heat can make such a structure stable, which harmonic phonons can't show.", "The remaining notes are on the crystal's structure and ground state.", "The crystal lies 67 meV per atom above another structure of this formula, one built by analogy with a form of K₃CrO₄, in space group Pnma."]}, "run_times": {"this_property": ["Our DFT code, r²SCAN+U single point (16 atoms, 108 k-points, spin-polarised): 31 s on 4 vCPUs (AMD EPYC).", "Our DFT code, r²SCAN+U single point, 34 runs (spin-polarised): from 17 s (16 atoms, 108 k-points) to 49 s (32 atoms, 54 k-points) on 16 vCPUs, summing to 17 min.", "Our DFT code, PBEsol+U single point, 5 runs (16 atoms, spin-polarised): from 8 s (3×3×3 k-mesh, light settings) to 21 s (128 k-points) on 4 vCPUs (AMD EPYC), summing to 61 s.", "Our DFT code, PBEsol+U search for the lowest filling of the orbitals, 2 runs (16 atoms, 3×3×3 k-mesh, spin-polarised, light settings): 10 to 12 s each on 4 vCPUs (AMD EPYC).", "Our DFT code, PBEsol+U relaxation (16 atoms, 36 k-points, spin-polarised, 5 steps): 21 s on 4 vCPUs (AMD EPYC).", "Our DFT code, PBEsol+U single point with band energies (16 atoms, 128 k-points, bands at 42 k-points, spin-polarised): 16 s on 16 vCPUs (AMD EPYC).", "Our DFT code, PBEsol+U single point with band energies (16 atoms, 128 k-points, bands at 18 k-points, spin-polarised): 34 s on 4 vCPUs (AMD EPYC).", "Our DFT code, PBEsol+U DFPT permittivity and Born charges with their ground state (16 atoms, 54 k-points, further k-points of its own for the field's response, spin-polarised): 18 s on 16 vCPUs (AMD EPYC).", "phonopy, phonon spectrum and thermal properties from given force constants (8 atoms): 2 s on 4 vCPUs (AMD EPYC).", "phonopy, phonon density of states from given force constants (8 atoms): 2 s on 4 vCPUs (AMD EPYC).", "Together these used 5.0 vCPU-hours."]}}